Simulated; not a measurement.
{"formula": "Ti6N5", "space_group": "C2/m", "property": "surface energy and work function", "of": {"face": "(0 1 0)", "termination": "half a plane of Ti2N, with Ti2N2 at 1.52 Å beneath it as cut"}, "method": {"name": "r²SCAN on a slab", "program": "dft", "known_error": "In our r²SCAN tests, work functions were 0.2 eV too low on average and up to 0.7 (37 faces of 16 crystals), and five elements' mean surface energies within 21% of measurement; compounds' are untested."}, "notes": ["The surface stress is rough: in our test on one face of a metal, it went from 0.8 to 1.9 N/m with the mesh and the thickness.", "The cut leaves half of one plane on each side, and a face that ends in a whole plane can have very different values.", "The cut breaks 55.3 Ti–Ti (2.92 to 3.13 Å) and 23.7 Ti–N (2.11 to 2.14 Å) bonds per nm², for the two new faces together.", "The slab is bare and stoichiometric. A learned potential (PET-OMat) chose its cut and starting positions, from which r²SCAN relaxed it. A reconstruction may have been missed, and no other thickness was tried."], "structure": {"cell": {"a": 5.183, "b": 8.963, "c": 5.183, "beta": 109.57}, "sites": [["Ti", "4i", 0.2375, 0, 0.7619], ["Ti", "8j", 0.2418, 0.1747, 0.2465], ["N", "2a", 0, 0, 0], ["N", "4g", 0, 0.3343, 0], ["N", "4h", 0, 0.1655, 0.5]], "relaxed_in": "r²SCAN", "starting_structure": "a calculated one, made by putting other elements into a structure from the Materials Project or the Crystallography Open Database and relaxing it with the learned potential PET-OMat", "slab": {"atoms": 66, "thickness_A": 13.4, "surface_cell": {"a": 5.98, "b": 8.47, "gamma": 90.0}}}, "values": {"surface_energy_J_per_m2": 2.47, "work_function_eV": 3.05, "tensile_surface_stress_averaged_over_directions_N_per_m": 1.4, "outer_atoms_move_out_from_slab_middle_A": {"Ti": -0.21, "N": -0.07}}, "ground_state": {"method": "r²SCAN", "program": "dft", "energy_above_hull_meV_per_atom": 0, "magnetic_order": "none"}, "run_times": {"this_property": ["The learned potential PET-OMat, first guess at the structure, which DFT may not use (11 atoms): 8 s on 4 vCPUs (AMD EPYC).", "The learned potential PET-OMat, screening and relaxations of candidate slabs, 3 runs (at most 112 atoms): from 36 s (1 face) to 3.6 min (17 faces) on 16 vCPUs (AMD EPYC), summing to 5.4 min.", "r²SCAN relaxation in a fixed cell, 2 runs (55 atoms, cell with vacuum, 5 steps): 4 s (35 k-points) and 4 s (30 k-points) on one H100 GPU.", "r²SCAN single point, 2 runs: 24 s (11 atoms, 2,170 k-points) and 50 s (55 atoms, 63 k-points, cell with vacuum) on 16 vCPUs (AMD EPYC).", "r²SCAN single point (11 atoms, 1,953 k-points): 5 s on one H100 GPU.", "r²SCAN single point (55 atoms, 70 k-points, cell with vacuum): 3.8 min on 4 vCPUs (Intel Xeon Platinum 8259CL).", "r²SCAN relaxation in a fixed cell (66 atoms, 35 k-points, cell with vacuum, 5 steps): 88 s on 16 vCPUs (AMD EPYC).", "r²SCAN single point, 2 runs: 64 s (22 atoms, 1,050 k-points) and 1.7 min (66 atoms, 70 k-points, cell with vacuum) on 16 vCPUs (AMD EPYC).", "Together these used 3.2 vCPU-hours and 12 s of an H100.", "These runs were for 3 cuts of its faces together."]}}